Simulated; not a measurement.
{"formula": "Pa2OBr8", "space_group": "Immm", "property": "orbital make-up of the electronic states", "method": {"name": "r²SCAN+rVV10, with Löwdin's projections of the states", "program": "our DFT code", "known_error": "In our tests on 61 crystals, our DFT code and VASP agreed within 0.05 eV on a centre and 1 point on a share nine times in ten, but another choice of orbitals often changes a share by 10 to 60% of itself, and typically moves a centre by 0.1 eV, or by 0.3 for an early metal's d and 0.7 for a metal's p."}, "notes": ["Our DFT code projects the states on free atoms' orbitals, made orthogonal by Löwdin's method, and our own script averages over energy, so counts and shares are approximate.", "A shell's centre is the mean energy of the middle 80% of its filled states, over all its element's atoms, and its marks are the means around their 10% and 90% points. Its count includes its share of the bonds, so a formally empty shell has one too.", "What a shell has below the lowest energy that is counted, as in the 2s bands of N, O and F, is left out, so its count can be short.", "Energies are from the valence-band top, and states are counted down to −12 eV. A shell may have gaps between its marks, so its centre is a mean and needn't be a level. Weight in a distant band can pull a mark far out, and the centre too.", "In reality the 5f states of Pa are much changed by spin–orbit coupling and by correlation, which are left out, so their figures are only a rough guide.", "The shares of the highest filled and the lowest empty state are means over any states that are degenerate with them. Those within 0.3 eV can differ, since a flatter band nearby can outweigh that state.", "The rest of the states lies in shells that aren't named, such as most elements' outer s, or in no orbital, as between the atoms. Most metals' empty p shells aren't projected on, so their neighbours' counts and shares take in part of that weight.", "The d shell of Pa is wide enough to take in part of the neighbours' states, so its weight in the filled states can be too high.", "These states are calculated without spin–orbit coupling, which would split Br 4p.", "The remaining notes are on the crystal's structure and ground state.", "Few compounds of Pa have been made, so a missing competing phase is likelier than usual.", "Where empty 5f levels set the gap, that in r²SCAN+rVV10 can be far narrower than a hybrid functional's, and we haven't tested it against measurement.", "With spin–orbit coupling a gap in r²SCAN+rVV10 is usually too narrow, so it needn't be nearer the real one than the gap without."], "caution": "The crystal's structure or ground state is in some doubt; see the notes after the results.", "structure": {"cell": {"a": 5.705, "b": 10.608, "c": 13.485}, "sites": [["Pa", "4i", 0, 0, 0.1528], ["O", "2a", 0, 0, 0], ["Br", "4i", 0, 0, 0.3502], ["Br", "4j", 0.5, 0, 0.143], ["Br", "8l", 0, 0.2505, 0.1446]], "relaxed_in": "r²SCAN+rVV10", "starting_structure": "a calculated one from the Alexandria database"}, "values": {"filled_shells": {"Pa 6d": {"electrons_per_atom": 1.9, "centre_eV": -2.49, "lower_mark_eV": -4.0, "upper_mark_eV": -0.9}, "Pa 5f": {"electrons_per_atom": 1.6, "centre_eV": -1.28, "lower_mark_eV": -3.3, "upper_mark_eV": -0.4}, "O 2p": {"electrons_per_atom": 4.4, "centre_eV": -3.66, "lower_mark_eV": -4.3, "upper_mark_eV": -1.7}, "Br 4p": {"electrons_per_atom": 5.1, "centre_eV": -1.27, "lower_mark_eV": -2.6, "upper_mark_eV": -0.3}}, "shares_within_0.3_eV_of_the_valence_band_top_percent": {"Br 4p": 94, "Pa 5f": 3, "Pa 6d": 1, "O 2p": 1, "the rest": 1}, "shares_within_0.3_eV_of_the_conduction_band_bottom_percent": {"Pa 5f": 95, "Br 4p": 4, "Pa 6d": 1, "the rest": 1}, "shares_of_the_highest_filled_state_percent": {"Br 4p": 92, "Pa 5f": 6, "Pa 6d": 2}, "shares_of_the_lowest_empty_state_percent": {"Pa 5f": 97, "Br 4p": 1, "the rest": 1}}, "ground_state": {"method": "r²SCAN+rVV10", "program": "our DFT code", "energy_above_hull_meV_per_atom": 78, "magnetic_order": "none"}, "notes_on_the_results": {"notes": ["The remaining notes are on the crystal's structure and ground state.", "The crystal's relaxation moved far from the starting structure."]}, "run_times": {"this_property": ["Our DFT code, r²SCAN+rVV10 single point with density of states (11 atoms, 5×5×5 k-mesh, 11×11×11 k-mesh for the density of states): 63 s on 16 vCPUs (Intel Xeon)."]}}